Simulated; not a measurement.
{"formula": "BaGa4O7", "space_group": "Pmn2_1", "property": "orbital make-up of the electronic states", "method": {"name": "r²SCAN, with Löwdin's projections of the states", "program": "our DFT code", "known_error": "In our tests on 61 crystals, our DFT code and VASP agreed within 0.05 eV on a centre and 1 point on a share nine times in ten, but another choice of orbitals often changes a share by 10 to 60% of itself, and typically moves a centre by 0.1 eV, or by 0.3 for an early metal's d and 0.7 for a metal's p."}, "notes": ["Our DFT code projects the states on free atoms' orbitals, made orthogonal by Löwdin's method, and our own script averages over energy, so counts and shares are approximate.", "A shell's centre is the mean energy of the middle 80% of its filled states, over all its element's atoms, and its marks are the means around their 10% and 90% points. Its count includes its share of the bonds, so a formally empty shell has one too.", "What a shell has below the lowest energy that is counted, as in the 2s bands of N, O and F, is left out, so its count can be short.", "Energies are from the valence-band top, and states are counted down to −12 eV, or −17 for Ba 5p and Ga 4s. A shell may have gaps between its marks, so its centre is a mean and needn't be a level. Weight in a distant band can pull a mark far out, and the centre too.", "The shares of the highest filled and the lowest empty state are means over any states that are degenerate with them. Those within 0.3 eV can differ, since a flatter band nearby can outweigh that state.", "The empty d shell of Ba is projected on for the shares, and not for the counts.", "The d shell of Ba is wide enough to take in part of the neighbours' states, so its weight in the filled states can be too high.", "These states are calculated without spin–orbit coupling, which would split Ba 5p.", "The remaining notes are on the crystal's structure and ground state.", "The gap in r²SCAN is typically 20 to 30% too narrow, by our tests."], "caution": "Some of these results are doubtful; see the notes after them.", "structure": {"cell": {"a": 13.109, "b": 5.237, "c": 4.985}, "sites": [["Ba", "2a", 0, 0.1772, 0], ["Ga", "4b", 0.1172, 0.6782, 0.4955], ["Ga", "4b", 0.249, 0.1871, 0.4841], ["O", "2a", 0, 0.8244, 0.3799], ["O", "4b", 0.1265, 0.7232, 0.8597], ["O", "4b", 0.1282, 0.3399, 0.4109], ["O", "4b", 0.2319, 0.8505, 0.3551]], "relaxed_in": "r²SCAN", "starting_structure": "a calculated one from the Alexandria database"}, "values": {"filled_shells": {"Ba 5p": {"electrons_per_atom": 5.9, "centre_eV": -10.4, "lower_mark_eV": -10.5, "upper_mark_eV": -10.3}, "Ga 4s": {"electrons_per_atom": 0.5, "centre_eV": -5.16, "lower_mark_eV": -6.9, "upper_mark_eV": -3.1}, "Ga 4p": {"electrons_per_atom": 0.8, "centre_eV": -3.05, "lower_mark_eV": -6.3, "upper_mark_eV": -1.3}, "O 2p": {"electrons_per_atom": 5.0, "centre_eV": -1.86, "lower_mark_eV": -4.9, "upper_mark_eV": -0.4}}, "shares_within_0.3_eV_of_the_valence_band_top_percent": {"O 2p": 95, "Ba 5d": 1, "Ga 4p": 1, "the rest": 3}, "shares_within_0.3_eV_of_the_conduction_band_bottom_percent": {"Ga 4s": 30, "O 2p": 12, "Ga 4p": 2, "the rest": 55}, "shares_of_the_highest_filled_state_percent": {"O 2p": 96, "the rest": 3}, "shares_of_the_lowest_empty_state_percent": {"Ga 4s": 30, "O 2p": 9, "the rest": 60}}, "ground_state": {"method": "r²SCAN", "program": "our DFT code", "energy_above_hull_meV_per_atom": 37, "magnetic_order": "none"}, "notes_on_the_results": {"notes": ["The highest energy at which Ba 5p holds most of the states is −10.28 eV, and the next band begins 4.10 eV above that.", "The rest of the states lies in shells that aren't named, such as most elements' outer s, or in no orbital, as between the atoms. At the conduction-band bottom it is so large that the named shells are a poor description. Most metals' empty p shells aren't projected on, so their neighbours' counts and shares take in part of that weight.", "The remaining notes are on the crystal's structure and ground state.", "The crystal lies 37 meV per atom above another structure of this formula, one built by analogy with a form of BaFe₄O₇, in space group P6_3/m."]}, "run_times": {"this_property": ["Our DFT code, r²SCAN single point with density of states, 2 runs (24 atoms, 75 k-points, 605-point k-mesh for the density of states): 51 to 64 s each on 16 vCPUs (AMD EPYC).", "Of these, the runs added for the analysis of the shells (methods run: r²SCAN) used 17 vCPU-minutes.", "Of these, the runs added for the analysis of the band edges (methods run: r²SCAN) used 14 vCPU-minutes.", "A calculation may also rest on runs that weren't added for it."]}}